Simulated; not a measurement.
{"formula": "CsTl5O8", "space_group": "C2/m", "property": "spin–orbit splittings at the band edges", "method": {"name": "r²SCAN with spin–orbit coupling", "program": "dft", "known_error": "In our tests on 11 semiconductors with no atom heavier than tellurium, r²SCAN's split-off energies were typically 5% under the measured ones (in Carrier and Wei, arXiv:cond-mat/0403409), while its gaps are usually too narrow, and its spin splittings have had only one test against measurement (Sakano et al., arXiv:1205.3005)."}, "notes": ["The bands, and so the gap, were made self-consistent with spin–orbit coupling, with no atom moved.", "The crystal has an inversion, which with time reversal keeps every level twofold, so no band's spins are split.", "Coordinates of k are in the reciprocal axes of the conventional cell."], "structure": {"cell": {"a": 16.819, "b": 3.497, "c": 8.157, "beta": 104.67}, "sites": [["Cs", "2a", 0, 0, 0], ["Tl", "2d", 0, 0.5, 0.5], ["Tl", "4i", 0.1559, 0, 0.4182], ["Tl", "4i", 0.2004, 0, 0.8329], ["O", "4i", 0.0844, 0, 0.6195], ["O", "4i", 0.2704, 0, 0.3549], ["O", "4i", 0.3263, 0, 0.0174], ["O", "4i", 0.4229, 0, 0.6875]], "relaxed_in": "r²SCAN", "starting_structure": "a calculated one, made by putting other elements into a structure from the Materials Project or the Crystallography Open Database and relaxing it with the learned potential PET-OMat"}, "values": {"r²SCAN_gap_without_the_coupling_eV": 0.58, "r²SCAN_gap_with_the_coupling_eV": 0.58, "valence_top_at": "zone-boundary point k = (0.5, 0.5, 0)", "conduction_bottom_at": "Γ", "valence_spin_splitting_meV": 0, "valence_spin_splitting_coefficient_α_eV_Å": 0, "conduction_spin_splitting_meV": 0, "conduction_spin_splitting_coefficient_α_eV_Å": 0}, "ground_state": {"method": "r²SCAN", "program": "dft", "energy_above_hull_meV_per_atom": 35, "magnetic_order": "none"}, "notes_on_the_results": {"notes": ["Without the coupling, neither edge is a threefold level that lies clear of the other bands, so no split-off energy is given.", "The remaining notes are on the crystal's structure and ground state.", "At its size, the gap in r²SCAN is typically 20 to 40% too narrow, by our tests, and can be under half the real one."]}, "run_times": {"this_property": ["r²SCAN+SOC single point with band energies (14 atoms, 80 k-points, with a search for the band edges over many further k-points): 25 s on 16 vCPUs (Intel Xeon)."]}}